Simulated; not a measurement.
{"formula": "TaAlGe", "space_group": "F222", "property": "electric field gradients and quadrupole couplings", "method": {"name": "r²SCAN", "program": "dft", "known_error": "In our tests on 74 crystals, 83 quadrupole couplings of various elements lay typically 10% from the measured ones, and within 25% four times in five, though small ones can be far off."}, "notes": ["The gradients are for atoms at rest. Vzz is the tensor's principal value of largest size. A coupling is the size of eQVzz/h, for the isotope's tabulated quadrupole moment Q (Stone, IAEA, INDC(NDS)-0833, 2021). A site's number counts its element's sites in the structure's order.", "Spin–orbit coupling is left out, which can move the gradients at and beside Ta. In our tests it moved some heavy elements' by next to nothing, and Bi's in Bi₂Se₃ by over half."], "caution": "Some of these results are doubtful; see the notes after them.", "values": {"sites": {"Ta1": {"Vzz_1e21_V_per_m2": -13.7, "asymmetry": 0.48, "isotope": "181Ta", "quadrupole_coupling_size_MHz": 1049, "highest_NQR_line_MHz": 219}, "Ta2": {"Vzz_1e21_V_per_m2": 4.68, "asymmetry": 0.46, "isotope": "181Ta", "quadrupole_coupling_size_MHz": 358, "highest_NQR_line_MHz": 75.1}, "Al": {"Vzz_1e21_V_per_m2": -2.81, "asymmetry": 0.47, "Vzz_axis": "at 72° to its shortest bond (to Ge)", "isotope": "27Al", "quadrupole_coupling_size_MHz": 9.95, "highest_NQR_line_MHz": 2.87}, "Ge": {"Vzz_1e21_V_per_m2": -8.77, "asymmetry": 0.34, "isotope": "73Ge", "quadrupole_coupling_size_MHz": 41.6, "highest_NQR_line_MHz": 6.86}}}, "structure": {"cell": {"a": 5.045, "b": 8.575, "c": 8.94}, "sites": [["Ta", "4a", 0, 0, 0], ["Ta", "4c", 0.25, 0.25, 0.25], ["Al", "8i", 0.25, 0.5838, 0.25], ["Ge", "8f", 0, 0.3364, 0]], "relaxed_in": "r²SCAN", "starting_structure": "a calculated one from the Alexandria database"}, "ground_state": {"method": "r²SCAN", "program": "dft", "energy_above_hull_meV_per_atom": 49, "magnetic_order": "none"}, "notes_on_the_results": {"notes": ["By Löwdin's projections, Al's p orbital along the axis of Vzz holds 0.84 electrons, and the two across it 0.68 each on average. These counts move charge from anions to cations, so they compare only between sites with like neighbours, and to about 0.03 electron. In our tests an imbalance of under 0.2 electron followed the gradient poorly.", "At Ta1, Ta2 and Ge, a coarser mesh of k-points may change the gradient by up to a quarter, or by 0.04 × 10²¹ V/m² where it is small.", "The remaining notes are on the crystal's structure and ground state.", "Another structure of this formula, one from OQMD in space group Fdd2, lies 32 meV per atom below the crystal."]}, "run_times": {"this_property": ["r²SCAN single point with electric field gradients, 2 runs (6 atoms): 12 s (13×13×13 k-mesh) and 20 s (4,032 k-points) on 16 vCPUs (AMD EPYC).", "r²SCAN single point (6 atoms, 10×10×10 k-mesh): 29 s on 4 vCPUs (AMD EPYC).", "Together these used 10 vCPU-minutes."]}}